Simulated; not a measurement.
{"formula": "Rh3PdIn4", "space_group": "R-3m", "property": "orbital make-up of the electronic states", "method": {"name": "r²SCAN, with Löwdin's projections of the states", "program": "our DFT code", "known_error": "In our tests on 61 crystals, our DFT code and VASP agreed within 0.05 eV on a centre and 1 point on a share nine times in ten, but another choice of orbitals often changes a share by 10 to 60% of itself, and typically moves a centre by 0.1 eV, or by 0.3 for an early metal's d and 0.7 for a metal's p."}, "notes": ["Our DFT code projects the states on free atoms' orbitals, made orthogonal by Löwdin's method, and our own script averages over energy, so counts and shares are approximate.", "A shell's centre is the mean energy of the middle 80% of its filled states, over all its element's atoms, and its marks are the means around their 10% and 90% points. Its count includes its share of the bonds, so a formally empty shell has one too.", "Energies are from the Fermi level, and states are counted down to −12 eV, or −17 for In 5s and In 5p. A shell may have gaps between its marks, so its centre is a mean and needn't be a level. Weight in a distant band can pull a mark far out, and the centre too.", "Densities of states are of both spins, and are converged to about 5%, except beside narrow peaks and in dips. Those at the Fermi level are averaged over about 0.1 eV, so beside a steep edge they take in its tail.", "The rest of the states lies in shells that aren't named, such as most elements' outer s, or in no orbital, as between the atoms. Most metals' empty p shells aren't projected on, so their neighbours' counts and shares take in part of that weight.", "These states are calculated without spin–orbit coupling, which would split In 5p."], "values": {"filled_shells": {"Rh 4d": {"electrons_per_atom": 8.5, "centre_eV": -2.41, "lower_mark_eV": -4.4, "upper_mark_eV": -1.1}, "Pd 4d": {"electrons_per_atom": 9.4, "centre_eV": -3.52, "lower_mark_eV": -5.1, "upper_mark_eV": -2.0}, "In 5s": {"electrons_per_atom": 0.9, "centre_eV": -6.96, "lower_mark_eV": -9.2, "upper_mark_eV": -4.2}, "In 5p": {"electrons_per_atom": 2.0, "centre_eV": -4.14, "lower_mark_eV": -7.8, "upper_mark_eV": -1.2}}, "states_at_the_fermi_level_per_eV_per_atom": 0.74, "mean_states_per_eV_per_atom_in_ranges_from_the_fermi_level": {"−1.5 to 0 eV": 0.5, "−0.3 to 0 eV": 0.65, "0 to 0.3 eV": 0.5, "0 to 1.5 eV": 0.38}, "shares_at_the_fermi_level_percent": {"Rh 4d": 55, "In 5p": 25, "Pd 4d": 10, "In 5s": 3, "the rest": 7}, "states_at_the_fermi_level_per_eV_per_atom_of_its_element": {"Rh 4d": 1.08, "Pd 4d": 0.58, "In 5s": 0.05, "In 5p": 0.37}}, "structure": {"cell": {"a": 4.552, "c": 22.332}, "sites": [["Rh", "3a", 0, 0, 0], ["Rh", "6c", 0, 0, 0.25], ["Pd", "3b", 0, 0, 0.5], ["In", "6c", 0, 0, 0.1239], ["In", "6c", 0, 0, 0.374]], "relaxed_in": "r²SCAN", "starting_structure": "a calculated one from the Alexandria database"}, "ground_state": {"method": "r²SCAN", "program": "our DFT code", "energy_above_hull_meV_per_atom": 24, "magnetic_order": "none"}, "notes_on_the_results": {"notes": ["Within 1.5 eV of the Fermi level the density of states, per eV and atom and averaged over about 0.1 eV, is highest (1.71) at the lower end of that range. Within 1.5 eV of the Fermi level it is lowest (0.20) at −0.55 eV."]}, "run_times": {"this_property": ["Our DFT code, r²SCAN single point with density of states (8 atoms, 9×9×9 k-mesh, 17×17×17 k-mesh for the density of states): 26 s on 16 vCPUs (AMD EPYC)."]}}